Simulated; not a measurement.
{"formula": "Ba4SrSn5O15", "space_group": "R-3m", "property": "point defect", "of": {"defect": "O vacancy", "site": ["O", "9e", 0.5, 0, 0]}, "method": {"name": "HSE06 supercell at one k-point, with the atoms held where r²SCAN left them after a search in PBEsol, and corrected for its size", "program": "VASP 6.6.1, with our DFT code for the band gap and the permittivities, and pydefect 0.10.1 for the correction", "known_error": "Seven anion vacancies' levels were 0.5 eV from measured ones on average."}, "notes": ["Charges from +2 to 0 were calculated, in a supercell of 75 atoms whose images lie 10.1 Å apart. There, at one mean-value k-point, away from Γ, VASP relaxed nine defect structures with PBEsol, and then, with r²SCAN, the best at each charge that the defect held. A relaxation stops, often at its first step in the second functional, once it is predicted to gain under 4 meV more in the first or 8 meV in the second, and that gain is counted. One that runs out of steps may have up to 50 meV left. The size correction (after Kumagai and Oba) uses a static permittivity of 21 to 26 by axis. Of three sites it is on the one that is lowest at a charge of +2, by 0.00 and 0.14 eV in PBEsol. Its other charges were started only there, and on another site its levels may differ.", "VASP then ran HSE06 on three of the defect's structures and on the perfect cell, with the atoms held. Those are the states that were stable in r²SCAN or might become so, and the hybrid hasn't tested any other charge. The valence-band top is the perfect cell's highest level, moved by r²SCAN's step from its k-point to the true top, and the gap of 2.6 eV is HSE06's by our DFT code. These values leave out spin–orbit coupling, which hardly changes the ground state's gap.", "The remaining notes are on the crystal's structure and ground state.", "The gap of an oxide of Zn, Cd, In or tetravalent Sn in r²SCAN is often half the real one."], "caution": "Some of these results are doubtful; see the notes after them.", "values": {"host_band_gap_eV": 2.62, "stable_charges": [2, 1, 0], "further_charges_may_be_stable": true, "transition_levels": [{"charges": "+2/+1", "above_valence_band_eV": 2.55, "below_conduction_band_eV": 0.07}, {"charges": "+1/0", "above_valence_band_eV": 2.6, "below_conduction_band_eV": 0.02}]}, "structure": {"cell": {"a": 5.824, "c": 35.637}, "sites": [["Ba", "6c", 0, 0, 0.2], ["Ba", "6c", 0, 0, 0.3994], ["Sr", "3a", 0, 0, 0], ["Sn", "3b", 0, 0, 0.5], ["Sn", "6c", 0, 0, 0.0995], ["Sn", "6c", 0, 0, 0.3003], ["O", "9e", 0.5, 0, 0], ["O", "18h", 0.1648, 0.8352, 0.9344], ["O", "18h", 0.1665, 0.8335, 0.1332]], "relaxed_in": "r²SCAN", "starting_structure": "a calculated one from the Materials Project"}, "ground_state": {"method": "r²SCAN", "program": "our DFT code", "energy_above_hull_meV_per_atom": 8, "magnetic_order": "none"}, "notes_on_the_results": {"notes": ["The perfect crystal gains by a distortion that a defect or a carrier set off in another calculation, so it is probably unstable at 0 K, and these numbers are for the undistorted form.", "As the Fermi level rises through the gap, the defect's charge goes from +2 to +1, then 0. (+2/+1) lies 2.55 eV above the valence-band top and 0.07 eV below the conduction-band bottom. (+1/0) lies 2.60 eV above the valence-band top and 0.02 eV below the conduction-band bottom. No negative state was found to be stable in the gap.", "Counting from the valence-band top, the study from r²SCAN's energies, in the same gap, has (+2/+1) at 2.49 eV; (+1/0) at 2.59 eV.", "At a charge of +2, its 2 nearest Sn (at first 2.05 Å away) move about 0.1 Å outwards. At a charge of +1, with one unpaired electron, its 2 nearest Sn (at first 2.05 Å away) move by under 0.05 Å on average. At a charge of 0, its 2 nearest Sn (at first 2.05 Å away) move about 0.15 Å inwards.", "No run was made at a negative charge, since the search stops where PBEsol shows no level of the defect's own for more electrons, so such a state isn't ruled out.", "The charge +1 is stable by only 0.03 eV, which is within this method's error, so it may not be stable at all. HSE06 often makes so wide a gap too narrow, by a few tenths of an eV or, in the widest, by over 2 eV, so levels may lie further from one edge or both than is given, and one just inside the true gap may be missed.", "Another form of this crystal is 1 meV per atom lower, so this one may be unstable to a distortion that this supercell can't hold."]}, "run_times": {"this_property": ["Our DFT code, r²SCAN single point (25 atoms, 32 k-points): 12 s on 4 vCPUs (AMD EPYC).", "Our DFT code, HSE06 single point (25 atoms, 32 k-points): 58 s on 16 vCPUs (AMD EPYC).", "Our DFT code, r²SCAN single point with band energies (25 atoms, 50 k-points, bands at 4 k-points): 19 s on 4 vCPUs (AMD EPYC).", "Our DFT code, r²SCAN DFPT Γ-point phonons, permittivity and Born charges with their ground state (25 atoms, 49 k-points, further k-points of its own for the field's response): 1.9 min on 16 vCPUs (AMD EPYC).", "pydefect, finite-size charge corrections, 10 runs: 2 to 4 s each on 4 vCPUs, summing to 27 s.", "Its runs, timed or not, include those on the perfect crystal, and the semilocal search for the defect's structures."]}}